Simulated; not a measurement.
{"formula": "ZnGeAsP", "space_group": "I2_12_12_1", "property": "electronic permittivity and Born charges", "method": {"name": "HSE06 perturbation theory, with the ions held, on the structure from r²SCAN", "program": "dft", "known_error": "In our tests of HSE06 on 19 crystals without moments, the electronic permittivity was typically 2% from the measured one, and at worst 35% too low."}, "notes": ["Those differ slightly, which adds to the error of any difference between the runs, and can by itself fail a check.", "The structure's stability wasn't tested in HSE06.", "The remaining notes are on the crystal's structure and ground state.", "The gap in r²SCAN is typically 20 to 30% too narrow, by our tests."], "caution": "Some of these results are doubtful; see the notes after them.", "values": {"electronic_permittivity": null, "refractive_index": null, "principal_refractive_indices": null, "birefringence": null, "reflectance_below_the_gap": null, "electronic_polarisability_Å3_per_formula_unit": null, "electronic_permittivity_tensor": null, "born_charges_e": null}, "structure": {"cell": {"a": 5.534, "b": 5.574, "c": 10.975}, "sites": [["Zn", "4c", 0, 0.25, 0.1166], ["Ge", "4c", 0, 0.25, 0.6223], ["As", "4a", 0.7533, 0, 0.25], ["P", "4b", 0.25, 0.992, 0]], "relaxed_in": "r²SCAN", "starting_structure": "a calculated one from the Materials Project"}, "ground_state": {"method": "r²SCAN", "program": "dft", "energy_above_hull_meV_per_atom": 7, "magnetic_order": "none"}, "notes_on_the_results": {"notes": ["The numbers that follow are only as calculated, and are too unsure to count as results. The response to a field didn't converge with the k-points of our usual mesh, nor with those of a finer one.", "Electronic permittivity ε∞, with the ions held: 10.48 along a, 10.46 along b and 10.73 along c, with a mean of 10.56. Well below the gap and above the vibrations, the mean gives a refractive index of 3.249, and the birefringence is 0.041.", "Born charges in e, as means over directions: Zn +1.70, Ge +1.98, As −1.66 (principal values −1.91, −1.53 and −1.53), P −2.03.", "Where the gap without exact exchange is narrow or closed, as it is here, HSE06's electronic permittivity can be far off."]}, "run_times": {"this_property": ["HSE06 single point (8 atoms, 48 k-points): 14 s on 16 vCPUs (AMD EPYC).", "HSE06 DFPT permittivity and Born charges with their ground state (8 atoms, 48 k-points): 16 min on 16 vCPUs (AMD EPYC).", "HSE06 DFPT permittivity and Born charges with their ground state (8 atoms, 245 k-points): 1.7 h on 32 vCPUs (AMD EPYC).", "r²SCAN DFPT permittivity and Born charges with their ground state (8 atoms, 48 k-points): 2.1 min on 4 vCPUs (AMD EPYC).", "r²SCAN DFPT permittivity and Born charges with their ground state, 2 runs (8 atoms): 18 s (245 k-points) and 68 s (128 k-points, 432-point k-mesh for the density and further k-points of its own for the field's response) on 16 vCPUs (AMD EPYC).", "Together these used 58 vCPU-hours."]}}